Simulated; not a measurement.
{"material": "W(110) on Hf-ended SrHfO₃(010) (orthorhombic perovskite structure)", "family": "metal films on oxides and halides", "design": {"metal": "W(110)", "substrate": "SrHfO3(010):Hf"}, "interface": "W(110) on Hf-ended SrHfO₃(010) (orthorhombic perovskite structure)", "metal_structure": "bcc", "model": "A clean film on a clean face, at 0 K. It is strained to a common cell with at least six of its atoms to a layer, and never to a smaller one or a multiple of that, even where the two lattices match, so it usually meets the face at many different sites. The work of adhesion is the work to part them, or twice the metal's surface energy if that is less. The contact angle follows from it by the Young–Dupré equation.", "method": "r²SCAN+rVV10 with PAW at 450 eV, in the DFT code. The learned potential PET-MAD searched for the face's reconstruction and the film's placing, and DFT relaxed the lowest that it found, with the ceramic's lower half held and the film's outer layers rigid. There is no dipole correction. Each material's crystal and surface energy, and an insulator's band edges, were calculated once beforehand, and aren't among this design's timed runs.", "check_against_measurements": {"summary": "The work of adhesion was compared with published wetting, mostly read at second hand (Harding 1970, Ogino 1973, Li 1992, Gladkikh 2015, and others). Nearly all is of liquid drops, whose works were divided by 0.78, the median ratio of the liquids' measured tensions to the calculated surface energies. On 46 pairs, changes were 0.73 J/m² off, against 0.84 for predicting none, but changes of substrate alone were no better than predicting none, and Fe, Co and Ni on silica came out about 1 J/m² too low. So the least change is supported only for a change of metal. A single contact angle, fitted to all pairs, does better, at 0.60. Pairs that reacted in the laboratory were left out, though some are allowed here, such as Ti on MgO. The angle was not scored, and the height and the barrier are unchecked. Three pairs that were found later, on Y₂O₃ and BaTiO₃, were missed by 0.4 to 0.6 J/m², and leave those figures nearly as they are. Only 16 of the listed crystals were compared, so the rest are unchecked, as are films of Sb, Bi and compounds.", "properties": {"work of adhesion": {"bar": "missed, with an error in a change of 0.73 J/m² where at most 0.45 was allowed, and 73% of signs right where 80% were needed", "least_change_taken_as_resolved": "0.8 J/m²"}}, "failed": {"a work of adhesion's change between two substrates": "an error in a change of 0.68 J/m², against a bar of 0.45 and 0.60 for predicting no change"}}, "warnings": ["This face's ending names its highest atoms, or an ionic crystal's highest cation, which needn't make up its whole outer plane."], "work_of_adhesion_J_per_m2": 1.81, "work_to_part_J_per_m2": 1.81, "work_to_part_before_sides_relax_J_per_m2": 2.98, "work_to_part_by_PET_MAD_J_per_m2": 1.13, "given_back_as_sides_relax_J_per_m2": {"film": 0.44, "ceramic": 0.73}, "contact_angle_degrees": 122, "metal_surface_energy_J_per_m2": 3.91, "ceramic_surface_energy_mean_of_both_faces_J_per_m2": 1.52, "first_layer_above_highest_ceramic_atom_angstrom": 2.15, "first_layer_to_nearest_ceramic_atom": {"W–Sr": {"least_angstrom": 4.42, "mean_angstrom": 4.86, "film_atoms": 9, "film_atoms_near_the_least": 4, "near_means_within_angstrom": 0.35}, "W–O": {"least_angstrom": 2.02, "mean_angstrom": 2.71, "film_atoms": 9, "film_atoms_near_the_least": 4, "near_means_within_angstrom": 0.35}, "W–Hf": {"least_angstrom": 2.81, "mean_angstrom": 3.09, "film_atoms": 9, "film_atoms_near_the_least": 6, "near_means_within_angstrom": 0.35}}, "in_the_top_angstrom_of_a_cell_of_the_bare_face": "4 O and 2 Hf", "area_angstrom2": 66.5, "film_principal_strains": [0.0534, -0.007], "angle_as_laid_between_film_shortest_in_plane_bond_and_face_shortest_repeat_degrees": 26.5, "k_mesh": [3, 3, 1], "electron_barrier_with_HSE06_edges_eV": 2.11, "ceramic_HSE06_gap_on_its_mesh_eV": 5.88, "barrier_range_over_the_middle_atoms_eV": 0.58, "barrier_definition": "The bulk's HSE06 conduction edge, lined up on the electrostatic potential at the slab's middle atoms, less the slab's r²SCAN+rVV10 Fermi level. The range is the span of those atoms' line-ups. That span is between single sites of a thin, relaxed slab, and isn't the mean's error. In 173 test designs the innermost atoms alone moved the mean by at most about 0.25 eV.", "bulk_HSE06_and_r2SCAN_edges_seconds_on_16_CPUs": 79, "crystals": ["SrHfO₃ is indexed in Pnma, with a = 5.781 Å, b = 8.139 Å, c = 5.754 Å, as DFT relaxed it. It started from the Materials Project's entry mp-3378, which PET-MAD relaxed first."], "structure_relaxed_by_PET_MAD": {"cell_angstrom": [[5.754, 5.781, 0.0], [-5.754, 5.781, 0.0], [0.0, 0.0, 26.273]], "elements": ["Sr", "Sr", "Sr", "Sr", "O", "O", "O", "O", "O", "O", "O", "O", "Hf", "Hf", "Hf", "Hf", "O", "O", "O", "O", "Sr", "Sr", "Sr", "Sr", "O", "O", "O", "O", "O", "O", "O", "O", "Hf", "Hf", "Hf", "Hf", "O", "O", "O", "O", "W", "W", "W", "W", "W", "W", "W", "W", "W", "W", "W", "W", "W", "W", "W", "W", "W", "W", "W", "W", "W", "W", "W", "W", "W", "W", "W", "W", "W", "W", "W", "W", "W", "W", "W", "W"], "positions_angstrom": [[-0.099, 5.559, 5.641], [-0.099, 11.34, 5.641], [-2.777, 8.449, 5.642], [2.976, 8.449, 5.642], [-0.382, 8.822, 5.5], [-0.382, 3.041, 5.5], [-2.494, 5.931, 5.5], [3.26, 5.931, 5.5], [1.665, 4.096, 7.228], [1.665, 9.878, 7.228], [-4.542, 6.987, 7.228], [1.212, 6.987, 7.228], [-2.884, 5.756, 7.483], [2.87, 5.756, 7.483], [0.007, 2.865, 7.483], [0.007, 8.646, 7.483], [-1.251, 10.305, 7.822], [-1.251, 4.524, 7.822], [-1.626, 7.414, 7.822], [4.128, 7.414, 7.822], [2.934, 3.044, 9.632], [-2.863, 3.041, 9.564], [-0.003, 5.966, 9.555], [-0.028, 0.174, 9.554], [2.412, 5.639, 9.627], [-3.268, 5.796, 9.578], [0.465, 2.745, 9.575], [0.385, 8.528, 9.608], [-1.608, 7.381, 11.624], [-1.622, 1.568, 11.086], [4.487, 4.47, 11.116], [-1.211, 4.487, 11.062], [-0.079, 2.874, 11.53], [0.028, 8.768, 11.623], [-2.825, 5.743, 11.558], [2.971, 5.798, 11.636], [0.979, 0.934, 11.905], [1.245, 7.06, 12.011], [1.791, 3.788, 11.951], [-3.864, 4.001, 11.863], [0.656, 12.244, 13.879], [-0.689, 9.657, 14.314], [3.882, 12.936, 14.052], [-1.373, 14.061, 14.243], [-2.539, 11.529, 14.444], [1.931, 14.941, 13.941], [2.338, 10.065, 14.033], [-4.499, 13.285, 14.064], [-0.191, 16.602, 14.225], [2.201, 12.516, 16.196], [0.928, 9.924, 16.334], [-0.378, 7.352, 16.319], [0.282, 14.396, 16.297], [-0.947, 11.885, 16.415], [-2.289, 9.255, 16.367], [-1.681, 16.367, 16.286], [-2.929, 13.8, 16.378], [-4.264, 11.18, 16.375], [0.585, 12.175, 18.537], [-0.693, 9.605, 18.537], [3.782, 12.817, 18.537], [-1.332, 14.102, 18.537], [-2.611, 11.532, 18.537], [1.864, 14.744, 18.537], [2.503, 10.248, 18.537], [-4.529, 13.459, 18.537], [-0.054, 16.671, 18.537], [2.184, 12.496, 20.773], [0.905, 9.927, 20.773], [-0.374, 7.357, 20.773], [0.266, 14.423, 20.773], [-1.013, 11.854, 20.773], [-2.291, 9.284, 20.773], [-1.652, 16.35, 20.773], [-2.931, 13.781, 20.773], [-4.209, 11.211, 20.773]]}, "structure_relaxed_by_DFT": {"cell_angstrom": [[5.754, 5.781, 0.0], [-5.754, 5.781, 0.0], [0.0, 0.0, 26.273]], "elements": ["Sr", "Sr", "Sr", "Sr", "O", "O", "O", "O", "O", "O", "O", "O", "Hf", "Hf", "Hf", "Hf", "O", "O", "O", "O", "Sr", "Sr", "Sr", "Sr", "O", "O", "O", "O", "O", "O", "O", "O", "Hf", "Hf", "Hf", "Hf", "O", "O", "O", "O", "W", "W", "W", "W", "W", "W", "W", "W", "W", "W", "W", "W", "W", "W", "W", "W", "W", "W", "W", "W", "W", "W", "W", "W", "W", "W", "W", "W", "W", "W", "W", "W", "W", "W", "W", "W"], "positions_angstrom": [[-0.099, 5.559, 5.641], [-0.099, 11.34, 5.641], [-2.777, 8.449, 5.642], [2.976, 8.449, 5.642], [-0.382, 8.822, 5.5], [-0.382, 3.041, 5.5], [-2.494, 5.931, 5.5], [3.26, 5.931, 5.5], [1.665, 4.096, 7.228], [1.665, 9.878, 7.228], [-4.542, 6.987, 7.228], [1.212, 6.987, 7.228], [-2.884, 5.756, 7.483], [2.87, 5.756, 7.483], [0.007, 2.865, 7.483], [0.007, 8.646, 7.483], [-1.251, 10.305, 7.822], [-1.251, 4.524, 7.822], [-1.626, 7.414, 7.822], [4.128, 7.414, 7.822], [2.929, 3.046, 9.61], [-2.859, 3.06, 9.552], [-0.02, 5.981, 9.55], [-0.034, 0.181, 9.542], [2.391, 5.641, 9.615], [-3.304, 5.781, 9.557], [0.48, 2.745, 9.568], [0.426, 8.546, 9.578], [-1.586, 7.383, 11.421], [-1.626, 1.569, 11.06], [4.479, 4.473, 11.098], [-1.232, 4.485, 11.027], [-0.103, 2.881, 11.514], [0.015, 8.772, 11.56], [-2.819, 5.768, 11.526], [2.96, 5.806, 11.614], [0.982, 0.952, 11.915], [1.243, 7.067, 11.976], [1.752, 3.8, 11.956], [-3.898, 4.042, 11.837], [0.618, 12.247, 13.88], [-0.669, 9.619, 14.278], [3.845, 12.89, 14.131], [-1.374, 14.054, 14.216], [-2.49, 11.52, 14.406], [1.952, 14.896, 13.933], [2.406, 10.108, 14.036], [-4.481, 13.319, 14.028], [-0.145, 16.622, 14.206], [2.207, 12.5, 16.215], [0.948, 9.92, 16.284], [-0.35, 7.359, 16.299], [0.301, 14.395, 16.266], [-0.939, 11.863, 16.39], [-2.27, 9.26, 16.341], [-1.65, 16.347, 16.279], [-2.915, 13.786, 16.345], [-4.237, 11.179, 16.322], [0.607, 12.169, 18.507], [-0.672, 9.6, 18.507], [3.803, 12.812, 18.507], [-1.311, 14.096, 18.507], [-2.59, 11.527, 18.507], [1.885, 14.738, 18.507], [2.525, 10.242, 18.507], [-4.508, 13.454, 18.507], [-0.032, 16.666, 18.507], [2.205, 12.49, 20.743], [0.926, 9.921, 20.743], [-0.352, 7.352, 20.743], [0.287, 14.417, 20.743], [-0.991, 11.848, 20.743], [-2.27, 9.279, 20.743], [-1.631, 16.344, 20.743], [-2.909, 13.775, 20.743], [-4.188, 11.206, 20.743]]}, "run_times": ["search of a film's placings with PET-MAD (76 atoms): 84 s on 16 vCPUs (AMD EPYC).", "r²SCAN+rVV10 relaxation of a slab, 5 runs (36 to 76 atoms): 47 to 416 s each on 16 vCPUs (AMD EPYC, Intel Xeon).", "r²SCAN+rVV10 levels of a slab (76 atoms): 45 s on 16 vCPUs (AMD EPYC)."]}